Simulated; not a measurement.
{"formula": "LaSnSb2", "space_group": "P4/mmm", "property": "Mössbauer parameters", "of": {"nucleus": "121Sb"}, "method": {"name": "r²SCAN+rVV10", "program": "dft", "known_error": "In our tests its isomer shifts missed 16 measured ones by 0.5 mm/s on average, and its quadrupole couplings missed 83 measured ones of various elements, three of them Sb's, by 10% in the median."}, "notes": ["The parameters are for atoms at rest. Velocities are for the γ ray of 37.13 keV. The coupling is eQVzz, for the ground level's tabulated quadrupole moment Q of −543 mb (Stone, IAEA, INDC(NDS)-0833, 2021).", "The isomer shift is against InSb, from the density at the nucleus by a straight line that is fitted to the measured shifts of 16 sites. In our tests that line put InSb itself at +0.47 mm/s, and not at zero. How well it ranks similar crystals hasn't been tested.", "Spin–orbit coupling is left out, which can move the gradients at and beside Sn and Sb. In our tests it moved some heavy elements' by next to nothing, and Bi's in Bi₂Se₃ by over half."], "structure": {"cell": {"a": 5.028, "c": 4.406}, "sites": [["La", "1a", 0, 0, 0], ["Sn", "1c", 0.5, 0.5, 0], ["Sb", "2e", 0, 0.5, 0.5]], "relaxed_in": "r²SCAN+rVV10", "starting_structure": "a calculated one from the Alexandria database"}, "values": {"sites": {"Sb": {"isomer_shift_mm_per_s": -1.76, "quadrupole_coupling_mm_per_s": -14.67, "Vzz_1e21_V_per_m2": 33.5, "asymmetry": 0.21, "Vzz_axis": "at right angles to c"}}}, "ground_state": {"method": "r²SCAN+rVV10", "program": "dft", "energy_above_hull_meV_per_atom": 107, "magnetic_order": "none"}, "notes_on_the_results": {"notes": ["By Löwdin's projections, Sb's valence shell holds 1.68 s and 3.32 p electrons, of which the p orbital along the axis of Vzz holds 0.94 electrons, and the two across it 1.19 each on average. These counts move charge from anions to cations, so they compare only between sites with like neighbours, and to about 0.03 electron. In our tests such counts followed large changes of a gradient, but not always those of about 10%. In a few test crystals an s electron was worth about −19 mm/s of shift, and a p electron +1."]}, "run_times": {"this_property": ["r²SCAN+rVV10 single point with electric field gradients, 2 runs (4 atoms): 18 s (3,328 k-points) and 28 s (8,712 k-points) on 16 vCPUs (Intel Xeon).", "r²SCAN+rVV10 single point (4 atoms, 1,936 k-points): 75 s on 4 vCPUs (Intel Xeon).", "Together these used 17 vCPU-minutes."]}}